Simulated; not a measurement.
{"formula": "NbRuRhGa", "space_group": "F-43m", "property": "orbital make-up of the electronic states", "method": {"name": "r²SCAN, with Löwdin's projections of the states", "program": "our DFT code", "known_error": "In our tests on 61 crystals, our DFT code and VASP agreed within 0.05 eV on a centre and 1 point on a share nine times in ten, but another choice of orbitals often changes a share by 10 to 60% of itself, and typically moves a centre by 0.1 eV, or by 0.3 for an early metal's d and 0.7 for a metal's p."}, "notes": ["Our DFT code projects the states on free atoms' orbitals, made orthogonal by Löwdin's method, and our own script averages over energy, so counts and shares are approximate.", "A shell's centre is the mean energy of the middle 80% of its filled states, over all its element's atoms, and its marks are the means around their 10% and 90% points. Its count includes its share of the bonds, so a formally empty shell has one too.", "Energies are from the Fermi level, and states are counted down to −12 eV, or −17 for Nb 4d, Ga 4s and Ga 4p. A shell may have gaps between its marks, so its centre is a mean and needn't be a level. Weight in a distant band can pull a mark far out, and the centre too.", "Densities of states are of both spins, and are converged to about 5%, except beside narrow peaks and in dips. Those at the Fermi level are averaged over about 0.1 eV, so beside a steep edge they take in its tail.", "The rest of the states lies in shells that aren't named, such as most elements' outer s, or in no orbital, as between the atoms. Most metals' empty p shells aren't projected on, so their neighbours' counts and shares take in part of that weight."], "caution": "The crystal's structure or ground state is in some doubt; see the notes after the results.", "values": {"filled_shells": {"Nb 4d": {"electrons_per_atom": 4.0, "centre_eV": -3.84, "lower_mark_eV": -6.3, "upper_mark_eV": -1.3}, "Ru 4d": {"electrons_per_atom": 7.4, "centre_eV": -3.11, "lower_mark_eV": -5.3, "upper_mark_eV": -1.6}, "Rh 4d": {"electrons_per_atom": 8.2, "centre_eV": -3.73, "lower_mark_eV": -5.5, "upper_mark_eV": -1.7}, "Ga 4s": {"electrons_per_atom": 1.1, "centre_eV": -8.03, "lower_mark_eV": -9.3, "upper_mark_eV": -2.6}, "Ga 4p": {"electrons_per_atom": 2.3, "centre_eV": -4.32, "lower_mark_eV": -6.1, "upper_mark_eV": -1.6}}, "states_at_the_fermi_level_per_eV_per_atom": 0.63, "mean_states_per_eV_per_atom_in_ranges_from_the_fermi_level": {"−1.5 to 0 eV": 0.26, "−0.3 to 0 eV": 0.56, "0 to 0.3 eV": 0.85, "0 to 1.5 eV": 0.99}, "shares_at_the_fermi_level_percent": {"Nb 4d": 34, "Rh 4d": 29, "Ru 4d": 24, "Ga 4p": 8, "Ga 4s": 1, "the rest": 5}, "states_at_the_fermi_level_per_eV_per_atom_of_its_element": {"Nb 4d": 0.86, "Ru 4d": 0.6, "Rh 4d": 0.72, "Ga 4s": 0.017, "Ga 4p": 0.21}}, "structure": {"cell": {"a": 6.186}, "sites": [["Nb", "4a", 0, 0, 0], ["Ru", "4c", 0.25, 0.25, 0.25], ["Rh", "4d", 0.75, 0.75, 0.75], ["Ga", "4b", 0.5, 0.5, 0.5]], "relaxed_in": "r²SCAN", "starting_structure": "a calculated one from the Alexandria database"}, "ground_state": {"method": "r²SCAN", "program": "our DFT code", "energy_above_hull_meV_per_atom": 102, "magnetic_order": "ferromagnetic", "kind_of_order_is_decided_in_this_method": false}, "notes_on_the_results": {"notes": ["Within 1.5 eV of the Fermi level the density of states, per eV and atom and averaged over about 0.1 eV, is highest (1.26) at +0.35 eV. Within 1.5 eV of the Fermi level it is lowest (0.055) at −0.85 eV.", "The remaining notes are on the crystal's structure and ground state.", "The magnetic order is undecided, since the lowest states are too close to rank with confidence. DFT often gives a metal weak moments that the real one lacks, so this one's may not be real.", "The ground state leaves out spin–orbit coupling, which is strong on Rh, and can change or remove the moments, and with them the order and any gap."]}, "run_times": {"this_property": ["Our DFT code, r²SCAN single point with density of states (4 atoms, 10×10×10 k-mesh, 18×18×18 k-mesh for the density of states, spin-polarised): 90 s on 4 vCPUs (Intel Xeon)."]}}